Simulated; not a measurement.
{"formula": "NaCa2Si3O8(OH)", "space_group": "P-1", "property": "point defect", "of": {"defect": "Ca on Na's site"}, "method": {"name": "r²SCAN supercell at one k-point, searched from several starting structures in PBEsol, relaxed in VASP, given its energies by single points in our DFT code, corrected for its size, and set against HSE06's band edges", "program": "VASP 6.6.1 for the supercells' structures, with our DFT code for their energies, our DFT code for the band edges and the permittivity, and pydefect 0.10.1 for the correction", "known_error": "This sort of defect wasn't checked systematically, but donors' levels deeper than 0.1 eV were 0.4 eV from measured ones on average, and anion vacancies' 0.6 eV; formation energies were 0.5 eV off for Schottky and Frenkel pairs, nearly all in halides, and a like calculation of neutral oxygen vacancies was 0.8 eV off. All those tests but the oxygen vacancies' had VASP's energies for the supercells, and not our DFT code's. The cells weren't relaxed again in our DFT code, which would usually change the energies only slightly."}, "notes": ["Charges from +1 to −1 were calculated, in a supercell of 96 atoms whose images lie 10.0 Å apart. There, at one mean-value k-point, away from Γ, VASP relaxed eleven defect structures with PBEsol, and then, with r²SCAN, the best at each charge that the defect held. A relaxation stops, often at its first step in the second functional, once it is predicted to gain under 4 meV more in the first or 8 meV in the second, and that gain is counted. One that runs out of steps may have up to 50 meV left. The size correction (after Kumagai and Oba) uses a static permittivity of 5.9 to 8.0 by axis.", "This Ca has its usual valence at a charge of +1, so at −1 the last electrons may be trapped on the host's atoms beside it. Only the nearest neighbours are listed, so longer bonds may be left out. HSE06 often makes so wide a gap too narrow, by a few tenths of an eV or, in the widest, by over 2 eV, so levels may lie further from one edge or both than is given, and one just inside the true gap may be missed. The edges' error also passes into the formation energies of charged states, and of those with a shallow or localised carrier.", "The remaining notes are on the crystal's structure and ground state.", "The gap in r²SCAN is typically 20 to 30% too narrow, by our tests."], "caution": "Some of these results are doubtful; see the notes after them.", "values": {"host_band_gap_eV": 6.76, "stable_charges": null, "transition_levels": [{"charges": "+1/0", "above_valence_band_eV": null, "below_conduction_band_eV": null}], "formation_energy_with_fermi_level_at_valence_band_top_eV": {"+1": -2.59, "0": null}, "formation_energy_with_fermi_level_in_mid_gap_eV": 0.79, "growth_for_these_energies": {"favours_the_defect": "most", "chemical_potentials_from_elements_at_0_K_eV": {"Ca": -4.76, "Na": -1.85}, "in_equilibrium_with": ["H₂ gas at 1000 K and 1 bar", "solid CaSiO₃ from the Materials Project"]}, "opposite_growth": {"chemical_potentials_from_elements_at_0_K_eV": {"Ca": -6.32, "Na": -2.6}, "in_equilibrium_with": ["O₂ gas at 1000 K and 1 bar", "solid Na₂Si₂O₅ from the Materials Project", "solid NaSi₂O₄(OH)·H₂O from the Materials Project", "solid Na₂SiO₂(OH)₂·4H₂O from the Materials Project"], "adds_to_formation_energy_eV": 0.82}}, "structure": {"cell": {"a": 7.027, "b": 7.033, "c": 7.971, "alpha": 102.44, "beta": 95.27, "gamma": 90.71}, "sites": [["Na", "2i", 0.1579, 0.2444, 0.4459], ["Ca", "2i", 0.3572, 0.9049, 0.1441], ["Ca", "2i", 0.3588, 0.4159, 0.1528], ["H", "2i", 0.032, 0.1354, 0.1639], ["Si", "2i", 0.1536, 0.5466, 0.784], ["Si", "2i", 0.1637, 0.0989, 0.7797], ["Si", "2i", 0.3552, 0.7645, 0.5486], ["O", "2i", 0.0405, 0.9946, 0.1858], ["O", "2i", 0.0431, 0.3464, 0.1808], ["O", "2i", 0.1137, 0.3085, 0.7346], ["O", "2i", 0.2256, 0.5895, 0.6022], ["O", "2i", 0.2263, 0.9644, 0.5986], ["O", "2i", 0.3224, 0.6038, 0.9388], ["O", "2i", 0.3267, 0.1125, 0.936], ["O", "2i", 0.3746, 0.7132, 0.3458], ["O", "2i", 0.4461, 0.2028, 0.3296]], "relaxed_in": "r²SCAN", "starting_structure": "a measured one from the Crystallography Open Database"}, "ground_state": {"method": "r²SCAN", "program": "our DFT code", "energy_above_hull_meV_per_atom": 0, "magnetic_order": "none"}, "notes_on_the_results": {"notes": ["Aligned by the mean electrostatic potential, HSE06's valence-band top lies 0.81 eV below r²SCAN's, and its conduction-band bottom 0.28 eV above r²SCAN's, whose gap is 5.66 eV with the supercell's settings. Unless it is said below, a deep level stays put while those edges move, so its depth changes by that edge's shift.", "The formation energies and levels are from single points in our DFT code with r²SCAN, at the same k-point, on the structures that VASP relaxed: the perfect cell's and the defect's at charges of +1 and −1. The elements' energies are our DFT code's too, as the chemical potentials are. The structures, the spins, the orbitals that decide which states count and the trapped electron's binding are VASP's. So are r²SCAN's own gap and band edges above.", "The level (+1/0) isn't settled: at a charge of 0, the search for a trapped electron found only one that has at most a quarter of its orbital on any one atom, and whose depth this method can't give. Such a carrier can still be a small polaron that one atom shares with its neighbours. By r²SCAN or r²SCAN+rVV10, with the self-interaction taken out, most that we examined had over two thirds of their orbital on seven atoms. Whatever that state's energy, the charges +1 and −1 cross 6.54 eV above the valence-band top and 0.22 eV below the conduction-band bottom, so the donor level is at least that deep.", "At a charge of +1, it has 8 O at 2.30 to 2.79 Å, 1 H at 2.39 Å, 3 Si at 3.09 to 3.23 Å and 1 Ca at 3.41 Å, where Na had 1 H at 2.30 Å, 7 O at 2.30 to 2.98 Å, 3 Si at 3.05 to 3.29 Å and 1 Ca at 3.27 Å. At a charge of −1, it has 6 O at 2.31 to 2.52 Å, 1 H at 2.42 Å, 3 Si at 3.03 to 3.12 Å and 1 Ca at 3.35 Å, where Na had 1 H at 2.30 Å, 6 O at 2.30 to 2.56 Å, 3 Si at 3.05 to 3.29 Å and 1 Ca at 3.27 Å.", "At a charge of −1 the extra electrons spread widely from each of the search's usual starting structures that settled in PBEsol, whose conduction band lies too low. So four distorted starting structures were relaxed again at a k-point where that band lies 0.73 eV higher. The lowest structure that kept those electrons localised was relaxed in r²SCAN at the usual k-point, and kept them there too.", "These further numbers aren't settled. At a charge of 0 the search for a trapped electron found one that is bound by 0.86 eV, but only 25% of it lies on its leading atom. The distortion that traps the electron costs 2.46 eV, so that its light would peak at 3.44 eV.", "Whether a charge more negative than 0 is stable isn't known, since that turns on an energy that this method can't give.", "These numbers aren't settled, and are only for information. The charges that came out stable are +1 and −1. With the Fermi level at the valence-band top, the formation energy came out at 4.02 eV or less at a charge of 0 and 10.49 eV at −1. A bound isn't a run's energy, but that of the next charge with a weakly bound carrier added. Counted from the valence-band top, the runs put the level (+1/−1) at 6.54 eV.", "H₂ and O₂ are taken as no richer than at 1000 K and 1 bar, and all else is at 0 K. With the Fermi level less than 2.59 eV above the valence-band top its energy is below zero, so it would form until it had pushed the Fermi level back."]}, "run_times": {"this_property": ["Our DFT code, r²SCAN single point, 4 runs: from 13 s (32 atoms, 24 k-points) to 24 s (96 atoms, 1 k-point, charged cell) on 4 vCPUs (Intel Xeon), summing to 73 s.", "Our DFT code, HSE06 single point with band energies (32 atoms, 18 k-points, bands at 3 k-points): 2.7 min on 16 vCPUs (AMD EPYC).", "Our DFT code, r²SCAN single point with band energies (32 atoms, 48 k-points, bands at 4 k-points): 10 s on 16 vCPUs (AMD EPYC).", "Our DFT code, r²SCAN DFPT Γ-point phonons, permittivity and Born charges with their ground state (32 atoms, 24 k-points, further k-points of its own for the field's response): 69 s on 16 vCPUs (AMD EPYC).", "pydefect, finite-size charge corrections, 14 runs: 2 to 3 s each on 4 vCPUs (AMD EPYC), summing to 39 s.", "Its runs, timed or not, include those on the perfect crystal, and any on an element, but not those behind its hull of competing phases."]}}